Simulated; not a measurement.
{"fragment": "H2O", "formula": "H2O", "face": "β-Mo₂N(001)", "about": "Part of a network of reactions for the thermal atomic layer deposition of Mo2N on itself. The slab was cut from the crystal at rev-vdW-DF2's lattice (a = 4.244, c = 7.987 Å), and is 10.3 Å thick, with its lowest 67% of atoms held and Mo and N outermost. In rev-vdW-DF2 it had the lowest surface energy of 12 endings with the film's own formula, of 8 low-index faces that aren't polar, each in its smallest cell. In rev-vdW-DF2's tests of this slab with Cl, CO and an adatom, a finer k-mesh than the energies' moved an energy of adsorption by up to 0.03 eV (1.3%), a wider cell (where the site was the same) by 0.01 eV (0.4%), and more held layers by 0.01 eV (0.6%), where the percentages are of those energies' mean size. In rev-vdW-DF2 3.5% of the bulk crystal's phonon modes are imaginary, down to 125i cm⁻¹, so it may distort, though this slab didn't. By that functional's static energies this ending would take up more N wherever the film is stable, so a lone fragment here binds to a face that would probably be partly covered. Vibrations are taken on a rigid slab, so by the reduced mass the stretch of a bond to one of its N, other than H's, can be a quarter or more too low. The film is taken to be this form of the crystal, though it may grow in another, or be amorphous.", "method": "Plane-wave PAW DFT. rev-vdW-DF2 made the structures and vibrations, from starts that learned potentials proposed, and r²SCAN+rVV10, optB88-vdW and RPBE are single points on those structures. optB88-vdW is close kin to rev-vdW-DF2, so their agreement shows little, and RPBE has no dispersion, so it binds large fragments too weakly. A star marks what is adsorbed. Each fragment is alone in its cell on a clean face, where a film that grows is crowded and rough. Energies are electronic, with no zero-point energy unless they say so. The slab is Mo72N36, with its lowest 72 atoms held, in a cell of 1.08 nm² by 25 Å, with a dipole correction. Its k-mesh is 2×2 shifted for structures and 3×3 shifted for energies, which are extrapolated from a Gaussian smearing of 0.2 eV. Each energy had a search for lower electronic states. rev-vdW-DF2's also tested for a magnet, and the other methods have spin only where it found one. Free molecules and solids were relaxed in rev-vdW-DF2 too, in cells and meshes of their own, and each method has one cutoff for them and the slab. Atoms count as bonded within 1.22 times the sum of their covalent radii plus 0.1 Å, and hollows of different stacking aren't told apart. Wavenumbers are with the slab held still, so by the reduced mass the stretch of a bond to one of its atoms is too low, by up to about half where that atom is much the lighter.", "search": "The learned potential PET-MAD relaxed 32 starts, which were made by docking it at random sites. It then tried 16 changes to the lowest. Another learned potential relaxed 96 more starts. DFT relaxed 4 of the proposed structures.", "known_errors": ["Against 9 binding energies of H, O and small molecules on Ru, Rh and Ir, derived from measurements, the mean absolute error was 0.33 eV (29% of the mean size) in rev-vdW-DF2, 0.49 (43%) in r²SCAN+rVV10, 0.33 (29%) in optB88-vdW and 0.29 (25%) in RPBE. In rev-vdW-DF2, all of them were too strong. RPBE's error is mostly that of NH₃ and two alkanes, which it binds too weakly or not at all. In rev-vdW-DF2, 7 differences between them of over 0.2 eV (0.61 on average) were 25% off, and 100% had the right sign. So rev-vdW-DF2 missed our pass mark (0.2 eV and 25%, with differences under 50% off and 85% right in sign). Trends between faces are barely tested. No measured case had a halogen, a precursor or a large ligand, or was on Mo or a compound.", "A random 75 early fragments were searched again, about three times as hard and from another seed. In rev-vdW-DF2 that found a state over 0.1 eV lower (3% of a mean formation energy) in 6 of them, by at most 0.8 eV. The larger ones among them had had about 50 to 65 starts on PET-MAD, where later ones have 112."], "adsorption_energy_eV": {"reaction": "H2O(g) → H2O*", "rev-vdW-DF2": -0.82, "r²SCAN+rVV10": -0.92, "optB88-vdW": -0.83, "RPBE": -0.35, "range": "0.57 eV, 78% of their mean size (0.10 eV without RPBE)", "signs": "agree"}, "desorption": {"about": "Whole, by detailed balance with an ideal gas, assuming that every collision sticks with no barrier, on 15 sites a nm². It may react sooner. The adsorbate's atoms vibrate harmonically on a rigid slab, with imaginary modes and those under 50 cm⁻¹ raised to that, which understates the entropy of what is loosely bound.", "°C": [200, 300, 400], "rev-vdW-DF2_zero_point_change_on_adsorbing_eV": 0.08, "free_energy_of_adsorption_at_10_Pa_eV": {"rev-vdW-DF2": [0.28, 0.49, 0.7], "r²SCAN+rVV10": [0.18, 0.39, 0.6], "optB88-vdW": [0.26, 0.48, 0.69], "RPBE": [0.75, 0.96, 1.18]}, "log10_rate_constant_per_s": {"rev-vdW-DF2": [7.2, 8.6, 9.5], "r²SCAN+rVV10": [6.1, 7.7, 8.7], "optB88-vdW": [7.1, 8.4, 9.4], "RPBE": [12.3, 12.7, 13.0], "range": [6.2, 5.0, 4.3], "range_without_RPBE": [1.1, 0.9, 0.8]}}, "in_rev-vdW-DF2": {"bonded": "O to 1 Mo", "bonds_to_the_slab_Å": {"O1–Mo(s)": [2.29]}, "own_bonds_Å": {"O1–H2": 0.98, "O1–H3": 0.98}, "bader_charge_e": -0.01, "bader_charges_e": {"O1": -1.14, "H2": 0.57, "H3": 0.56}, "work_function_eV": {"clean": 4.15, "with_it": 3.82}, "d_band_centre_of_the_bonded_atoms_when_clean_eV": -0.35, "largest_move_of_a_slab_atom_Å": 0.04, "wavenumbers_cm-1": "77 126 130 284 517 577 1550 3502 3602", "poses_and_their_eV_above_it_on_the_structures_mesh": [["O to 1 Mo", 0.0], ["O to 1 Mo", 0.05]], "structure_Å": "O1 0.00 0.00 2.04; H2 -0.76 -0.56 2.30; H3 0.79 -0.56 2.19; Mo(s) -0.08 0.16 -0.23"}, "run_times": ["a search for a fragment's poses with the learned potential PET-MAD (111 atoms): 193 s on 16 vCPUs (Intel Xeon).", "relaxations with a learned potential, and not DFT (111 atoms): 16 s on one shared H100.", "rev-vdW-DF2 relaxation of a slab, 5 runs (108 to 111 atoms): 56 to 240 s each on 16 vCPUs (AMD EPYC, Intel Xeon).", "rev-vdW-DF2 single point on a slab, with a search for lower electronic states, 3 runs (108 to 111 atoms): 35 to 1,697 s each on 16 vCPUs (AMD EPYC, Intel Xeon).", "r²SCAN+rVV10 single point on a slab, with a search for lower electronic states, 2 runs (108 to 111 atoms): 332 to 525 s each on 16 vCPUs (Intel Xeon).", "optB88-vdW single point on a slab, with a search for lower electronic states, 2 runs (108 to 111 atoms): 67 to 247 s each on 16 vCPUs (AMD EPYC, Intel Xeon).", "RPBE single point on a slab, with a search for lower electronic states, 2 runs (108 to 111 atoms): 144 to 180 s each on 16 vCPUs (Intel Xeon).", "rev-vdW-DF2 force constants of an adsorbate by finite differences in the DFT code (111 atoms): 319 s on 16 vCPUs (AMD EPYC)."]}